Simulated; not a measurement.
{"formula": "ReF7", "space_group": "P-1", "property": "effective masses", "method": {"name": "r²SCAN+rVV10 without spin–orbit coupling or phonons, as the bare bands' conductivity masses, averaged over each edge's carriers at 300 K", "program": "The DFT code and BoltzTraP2 26.3.1"}, "notes": ["A carrier's mass is the harmonic mean over directions.", "The distance to the next band is the least at one k-point, among the states within 0.1 eV of the edge.", "A density-of-states mass gives the effective density of states at 300 K, and can lie under the conductivity mass where a band isn't parabolic.", "Spin–orbit coupling on its heavy atoms can change the masses markedly.", "Values are capped at 50 mₑ. A heavier mass is only rough, and the interpolation's noise can make it far too light.", "Coordinates of k are in the reciprocal axes of the conventional cell.", "The remaining notes are on the crystal's structure and ground state.", "In a crystal of molecules, the gap in r²SCAN+rVV10 was typically 35 to 45% narrower than by G₀W₀ in our tests."], "caution": "The crystal's structure or ground state is in some doubt; see the notes after the results.", "values": {"electron_mass_mₑ": 10, "electron_masses_by_direction_mₑ": {"at 3° from b": 5.3, "at 22° from [11−1]": 15, "at 18° from [101]": 26}, "electron_density_of_states_mass_mₑ": 11, "effective_density_of_conduction_states_at_300_K_per_cm3": 9.5e+20, "conduction_bottom_at": "near k = (0.3, −0.06, 0.28)", "distance_to_the_next_conduction_band_eV": 0.01, "hole_mass_mₑ": 29, "hole_masses_by_direction_mₑ": {"at 4° from b": 13, "at 9° from [10−1]": 37, "at 24° from the normal to the bc plane": "over 50"}, "hole_density_of_states_mass_mₑ": 23, "effective_density_of_valence_states_at_300_K_per_cm3": 2.7e+21, "valence_top_at": "zone-boundary point k = (0, 0, 0.5)", "distance_to_the_next_valence_band_eV": 0.01}, "structure": {"cell": {"a": 4.842, "b": 5.15, "c": 8.811, "alpha": 85.36, "beta": 98.5, "gamma": 111.75}, "sites": [["Re", "2i", 0.1367, 0.3498, 0.2457], ["F", "2i", 0.0286, 0.7467, 0.5709], ["F", "2i", 0.1195, 0.4518, 0.765], ["F", "2i", 0.2167, 0.9287, 0.8208], ["F", "2i", 0.2677, 0.6315, 0.099], ["F", "2i", 0.3372, 0.1353, 0.3508], ["F", "2i", 0.2481, 0.1931, 0.0947], ["F", "2i", 0.4222, 0.6242, 0.3633]], "relaxed_in": "r²SCAN+rVV10", "starting_structure": "a calculated one from the Materials Project"}, "ground_state": {"method": "r²SCAN+rVV10", "program": "dft", "energy_above_hull_meV_per_atom": 0, "magnetic_order": "none"}, "notes_on_the_results": {"notes": ["Holes, whose edge lies at the zone-boundary point k = (0, 0, 0.5): 13.3 mₑ at 4° from b, 36.8 at 9° from [10−1] and 540 at 24° from the normal to the bc plane, with a harmonic mean of 28.8. Their density-of-states mass, with all bands and valleys, is 22.8 mₑ. At the edge's own wavevector, the next band lies 0.15 eV lower. Among the states within 0.1 eV of the edge, that vertical distance falls to about 0.01 eV.", "The remaining notes are on the crystal's structure and ground state.", "The crystal's relaxation moved far from the starting structure."], "on_the_method": {"known_error": "We have no test on crystals of molecules or on bands as narrow as its electrons' and holes', whose masses depend strongly on the functional, and whose real carriers often hop as small polarons."}}, "run_times": {"this_property": ["r²SCAN+rVV10 single point with band energies, 4 runs (16 atoms, 48 k-points): from 9 s (bands at 146 k-points) to 30 s (bands at 320 k-points) on 16 vCPUs, summing to 67 s.", "r²SCAN+rVV10 single point with band energies (16 atoms, 48 k-points, bands at 1 k-point): 8 s on 4 vCPUs (Intel Xeon).", "BoltzTraP2, band interpolation and Boltzmann transport (16 atoms, 8 bands, 397 irreducible k-points): 6 s on 4 vCPUs (Intel Xeon).", "Together these used 19 vCPU-minutes."]}}